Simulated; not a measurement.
{"formula": "Cs2AuHCl6", "space_group": "I4/mmm", "property": "effective masses", "method": {"name": "r²SCAN+rVV10 without spin–orbit coupling or phonons, as the bare bands' conductivity masses, averaged over each edge's carriers at 300 K", "program": "The DFT code and BoltzTraP2 26.3.1", "known_error": "We have no test on the edges of a gap that may lie between d levels, whose masses depend strongly on the functional."}, "notes": ["A carrier's mass is the harmonic mean over directions.", "The distance to the next band is the least at one k-point, among the states within 0.1 eV of the edge.", "Spin–orbit coupling on its heavy atoms can change the masses markedly.", "Values are capped at 50 mₑ. A heavier mass is only rough, and the interpolation's noise can make it far too light.", "Coordinates of k are in the reciprocal axes of the conventional cell.", "The remaining notes are on the crystal's structure and ground state.", "In our tests on compounds of Rh, Ir, Pd, Pt or Au with oxygen or a halogen, the gap in r²SCAN+rVV10 was typically 30 to 50% narrower than HSE06's, which may itself be too wide."], "values": {"electron_mass_mₑ": 1.9, "electron_masses_by_direction_mₑ": {"in the ab plane": 1.2, "along c": "over 50"}, "electron_density_of_states_mass_mₑ": 4.5, "effective_density_of_conduction_states_at_300_K_per_cm3": 2.4e+20, "conduction_bottom_at": "zone-boundary point k = (0.5, 0.5, 0.5)", "distance_to_the_next_conduction_band_eV": 4.07, "hole_mass_mₑ": 1.6, "hole_masses_by_direction_mₑ": {"in the ab plane": 4.5, "along c": 0.71}, "hole_density_of_states_mass_mₑ": 9.9, "effective_density_of_valence_states_at_300_K_per_cm3": 7.8e+20, "valence_top_at": "zone-boundary point k = (0.5, 0, 0.5)", "distance_to_the_next_valence_band_eV": 0.0}, "structure": {"cell": {"a": 7.546, "c": 9.658}, "sites": [["Cs", "4d", 0, 0.5, 0.25], ["Au", "2a", 0, 0, 0], ["H", "2b", 0, 0, 0.5], ["Cl", "4e", 0, 0, 0.3378], ["Cl", "8h", 0.2157, 0.2157, 0]], "relaxed_in": "r²SCAN+rVV10", "starting_structure": "a calculated one, made by putting other elements into a structure from the Materials Project or the Crystallography Open Database and relaxing it with the learned potential PET-OMat"}, "ground_state": {"method": "r²SCAN+rVV10", "program": "dft", "energy_above_hull_meV_per_atom": 0, "magnetic_order": "none"}, "notes_on_the_results": {"notes": ["Electrons, whose edge lies at the zone-boundary point k = (0.5, 0.5, 0.5): 1.24 mₑ in the ab plane and 4800 along c, with a harmonic mean of 1.85. Their density-of-states mass, with all bands and valleys, is 4.50 mₑ. At the edge's own wavevector, the next band lies 4.56 eV higher. Among the states within 0.1 eV of the edge, that vertical distance falls to about 4.07 eV."]}, "run_times": {"this_property": ["r²SCAN+rVV10 single point with band energies, 2 runs (10 atoms, 45 k-points): 5 s (bands at 1 k-point) and 10 s (bands at 27 k-points) on 4 vCPUs.", "r²SCAN+rVV10 single point with band energies, 5 runs (10 atoms, 45 k-points): from 9 s (bands at 155 k-points) to 18 s (bands at 265 k-points) on 16 vCPUs (AMD EPYC), summing to 70 s.", "BoltzTraP2, band interpolation and Boltzmann transport (10 atoms, 6 bands, 675 irreducible k-points): 16 s on 4 vCPUs (AMD EPYC).", "Together these used 21 vCPU-minutes."]}}